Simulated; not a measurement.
{"formula": "LiBeBO3", "space_group": "P-1", "property": "refractive index and optical absorption", "method": {"name": "r²SCAN by independent particles, moved to HSE06's gap, without excitons, local fields, phonons or spin–orbit coupling", "program": "dft", "known_error": "In our tests on 54 crystals with direct gaps over 1.2 eV, it missed the refractive index measured below the gap by 3% on average, while Abbe numbers were about a quarter too high, and absorption near the edge was often only half the measured."}, "notes": ["The onsets share the error of HSE06's gap. In our tests on 19 crystals other than halides to which it gave over 6 eV, HSE06 missed the measured gap, mostly an edge of absorption, by 0.65 eV on average, and was usually too narrow.", "The remaining notes are on the crystal's structure and ground state.", "The gap in r²SCAN is typically 20 to 30% too narrow, by our tests."], "structure": {"cell": {"a": 4.605, "b": 4.667, "c": 5.852, "alpha": 68.28, "beta": 72.18, "gamma": 61.13}, "sites": [["Li", "2i", 0.2439, 0.13, 0.1617], ["Be", "2i", 0.142, 0.2733, 0.6567], ["B", "2i", 0.4293, 0.5979, 0.7312], ["O", "2i", 0.1692, 0.9016, 0.7403], ["O", "2i", 0.2433, 0.4223, 0.3399], ["O", "2i", 0.3756, 0.3108, 0.7927]], "relaxed_in": "r²SCAN", "starting_structure": "a measured one from the Crystallography Open Database"}, "values": {"refractive_index_at_long_wavelengths": 1.6, "electronic_permittivity": 2.55, "refractive_index_at_589_nm": 1.61, "refractive_index_at_589_nm_by_polarisation": {"at 8° from c": 1.57, "at 27° from a": 1.62, "at 43° from b": 1.63}, "birefringence_at_long_wavelengths": 0.065, "birefringence_at_589_nm": 0.067, "abbe_number": 85, "onset_of_direct_absorption_at_1_per_μm_eV": 8.68, "onset_above_band_gap_eV": 0.53, "onset_of_direct_absorption_at_10_per_μm_eV": 8.89, "direct_absorption_at_589_nm_per_μm": 0, "efficiency_of_an_ideal_solar_cell_0.5_μm_thick_by_direct_absorption_percent": 0.0}, "ground_state": {"method": "r²SCAN", "program": "dft", "energy_above_hull_meV_per_atom": 10, "magnetic_order": "none"}, "notes_on_the_results": {"notes": ["Every transition is moved up by 1.18 eV, which makes the least direct gap 8.30 eV, as in HSE06. The band gap in HSE06 is 8.15 eV, and without phonons nothing is absorbed between the two.", "The transition across r²SCAN's least direct gap, at Γ, is forbidden or nearly so: its Kane energy 2|p|²/m is under 0.01 eV. The first transition at that point whose mean Kane energy is 1 eV or more lies 0.42 eV higher.", "Direct absorption that is under 1 per μm, but can still matter in a thick piece, begins at the least direct gap of 8.30 eV.", "Some polarisation reaches 1 per μm at 8.60 eV, and at 8.97 eV all of them do, a spread of 0.38 eV.", "Up to 15 eV, the mean ε₂, smoothed, has peaks of 2.4 at 10.0 eV, 2.8 at 11.1 eV and 2.6 at 13.2 eV."]}, "run_times": {"this_property": ["HSE06 single point with band energies (12 atoms, 48 k-points, bands at 2 k-points): 31 s on 16 vCPUs (Intel Xeon).", "r²SCAN single point with independent-particle optics, 2 runs (12 atoms, 180 k-points): 18 s (1 k-point for the optics, 22 empty bands) and 6.2 min (31 empty bands) on 4 vCPUs (Intel Xeon).", "Together these used 34 vCPU-minutes."]}}